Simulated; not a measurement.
{"film": "amorphous InGaZnO₄ of low density (4.75 g/cm³)", "defect": "an oxygen vacancy", "method": "Plane-wave PAW DFT in VASP 6.6.1, with the potentials In_d, Ga_d_GW, Zn, O and H, at 450 eV, in a periodic amorphous cell of about 72 metal atoms, made self-consistent at the one k-point (¼, ¼, ¼). Each run begins with a rough one in PBEsol, which in a charged cell gives a BRMIX warning, as it starts from neutral atoms. Every run is a single point at a structure that r²SCAN relaxed in our DFT code, in a cell that a learned potential had quenched. A defect's structure is a minimum from a search about one site. It needn't be the lowest there, nor its charge the stable one. The cell has one defect for about 100 O, and a uniform background cancels any charge. Its O are matched to the perfect film's by the least movement, which also names any vacant site, and a distance from the defect is from the nearest of that site and its H. The O K edge is the absorption of X-rays by one O's 1s electron, in the dipole approximation, as the mean of three polarisations. The cell is made self-consistent, without spin, with a whole 1s electron or half of one taken from that O and from the cell, in the meta-GGA r²SCAN or LAK. With that density held, the empty levels are found at four special k-points. A line's energy is its level, plus the cost in total energy of the whole hole in the same functional, plus one constant for each method, which puts crystalline ZnO's highest peak at 537.6 eV, the median of seven published spectra, which span 1.1 eV. Lines are Gaussians, 1 eV wide at half height, and there are no vibrations or excitations of a second electron. Everything is for 528 to 548 eV. The edge is where the cross-section first reaches 0.25 Mb, the mean energy is weighted by it, and a peak is a maximum that stands out by 3% of the highest. An initial-state shift is the depth of r²SCAN's 1s level with no hole, less the mean in the perfect cell. For that, the levels of the half of the atoms that lie furthest from the defect are aligned with the perfect cell's. The O is the hydroxyl's, or at a vacancy the one within 4 Å whose level the vacancy changes most, up or down. It's compared with the O at the same site of the perfect film. A film's spectrum would be the mean over all its O. The initial-state shifts aren't corrected for the charged defect's periodic images or background. In, Ga and Zn count as bonded to O within 2.65, 2.35 and 2.5 Å, and to H within 2.45, 2.2 and 2.25, and H to O within 1.3.", "film's_making": "The film is modelled by 8 cubic, periodic and stoichiometric cells of 168 atoms, with no surface and no hydrogen of their own. A learned potential cooled each from a melt, at 10 K/ps from 1,900 to 700 K, in a swollen box that it then released, which left it less dense, with wider voids. r²SCAN relaxed the cells to zero pressure, though a cube keeps a shear stress of about 1 GPa, and aged them: it put a vacancy (neutral, and +2) or a proton at each O, or a hydride beside each metal atom, relaxed, undid that and relaxed again, and kept any form that was over 0.04 eV lower with no O–O or metal–metal bond. A wider search can still find lower ones. A sputtered or ALD film isn't made so, and its structure may differ.", "known_errors": "At three sites in r²SCAN with a whole hole, a 3×3×3 mesh in place of the four k-points changed the cross-section by 1% on average, and moved the edge and peaks by at most 0.1 eV, though a faint peak can come or go. No larger cell was tried, and no second code has repeated a spectrum.", "lab_check": "Six measured peaks of crystalline β-Ga₂O₃, In₂O₃ and Mg(OH)₂ were compared with our nearest ones. On the scale that we had fixed beforehand, from the highest peaks of ZnO and MgO, r²SCAN's with a whole hole were 1.0 eV off on average, or 30% of the peaks' spacing, which misses our bar of 15%. That matched different peaks of MgO, so after seeing the spectra we set the scale here on ZnO alone. On it the miss is 0.5 eV (15%) with a whole hole in either functional, which is no fresh test. Half a hole does as well on the oxides, but gives no separate first peak in the hydroxide. The heights weren't checked, and we found no measured spectrum of a film like these or of a defect.", "series": "O K edges: oxygen vacancies in amorphous InGaZnO₄ of low density (4.75 g/cm³)", "cell": {"name": "cell 1, site 164", "atoms_with_no_defect": "In24 Ga24 Zn24 O96", "side_Å": 13.92, "film's_density_g/cm³": 4.75}, "charge": "+2", "metals_about_the_vacant_site_in_the_perfect_film": "InGaZn", "atoms_within_4_Å_of_the_defect_or_described_below,_by_their_numbers_in_this_cell,_xyz_in_Å": "the vacant site: 0.00 0.00 0.00; In 5: -1.33 1.69 -0.88; Zn 54: 2.16 -0.16 -0.94; O 73: -1.18 -2.15 0.74; O 135: -0.36 0.81 -2.50; Ga 37: -2.12 -1.58 -0.73; O 80: -1.53 2.05 1.10; O 163: -2.73 0.15 -0.67; Zn 70: 0.78 -2.56 1.07; O 146: 2.52 -1.52 0.39; O 122: 1.71 -1.52 -2.14; O 97: -1.29 -2.09 -2.29; O 125: 2.86 1.47 -1.46; Zn 57: -2.28 0.93 2.53; O 99: -1.84 -0.81 3.17; O 133: -0.39 3.38 -1.59; O 142: 0.96 -3.73 -0.50; Ga 41: 2.49 -2.84 -1.07; Ga 35: -2.08 -2.44 2.35; Zn 61: 3.37 2.09 0.25", "about_this_form": ["The film doesn't go back once this defect is undone, so its changes include a lasting rearrangement."], "O": "atom 163", "is": "the most changed O within 4 Å", "neighbours_(and_how_many_O_each_metal_has)": "Ga at 1.84 Å (4 O), Zn at 1.89 Å (3 O), In at 2.09 Å (4 O)", "from_the_defect_Å": 2.82, "in_the_perfect_film": "Zn at 1.85 Å (3 O), Ga at 1.86 Å (4 O), In at 2.19 Å (5 O)", "moved_from_there_Å": 0.17, "initial-state_shift_in_r²SCAN_eV": 0.91, "of_which_the_change_from_the_perfect_film_eV": 0.65, "absorption_in_the_perfect_film": {"cross-section_in_Mb_at_every_0.5_eV_from_528_eV": {"r²SCAN, whole hole": "0.00 0.00 0.00 0.00 0.00 0.01 0.05 0.14 0.30 0.59 1.08 1.30 0.96 0.68 0.69 0.75 0.72 0.64 0.60 0.59 0.60 0.61 0.57 0.50 0.47 0.50 0.56 0.59 0.54 0.49 0.49 0.45 0.40 0.38 0.40 0.42 0.44 0.43 0.40 0.36 0.32", "r²SCAN, half a hole": "0.00 0.00 0.00 0.00 0.00 0.02 0.06 0.15 0.28 0.46 0.85 1.18 1.09 0.85 0.82 0.89 0.88 0.79 0.72 0.69 0.71 0.75 0.74 0.66 0.58 0.60 0.69 0.71 0.66 0.63 0.61 0.53 0.48 0.47 0.49 0.51 0.52 0.50 0.46 0.41 0.38", "LAK, whole hole": "0.00 0.00 0.00 0.00 0.00 0.01 0.06 0.16 0.38 0.79 1.20 1.07 0.72 0.65 0.73 0.73 0.67 0.62 0.58 0.59 0.60 0.59 0.55 0.49 0.47 0.51 0.56 0.54 0.47 0.47 0.49 0.45 0.40 0.38 0.40 0.42 0.44 0.42 0.38 0.34 0.32"}, "peaks_in_eV_(and_Mb)": {"r²SCAN, whole hole": "533.4 (1.31), 535.6 (0.75), 541.4 (0.59), 546.1 (0.44)", "r²SCAN, half a hole": "533.6 (1.20), 535.7 (0.90), 538.7 (0.75), 541.3 (0.72), 545.8 (0.52)", "LAK, whole hole": "533.1 (1.23), 535.2 (0.74), 541.1 (0.56), 546.0 (0.44)"}, "edge_eV": {"r²SCAN, whole hole": 531.88, "r²SCAN, half a hole": 531.9, "LAK, whole hole": 531.75}, "mean_energy_eV": {"r²SCAN, whole hole": 538.67, "r²SCAN, half a hole": 538.97, "LAK, whole hole": 538.6}}, "absorption_with_the_defect": {"cross-section_in_Mb_at_every_0.5_eV_from_528_eV": {"r²SCAN, whole hole": "0.00 0.00 0.00 0.00 0.00 0.00 0.02 0.07 0.18 0.58 1.11 1.25 1.03 0.72 0.65 0.74 0.74 0.63 0.62 0.68 0.65 0.59 0.58 0.56 0.53 0.54 0.56 0.53 0.52 0.50 0.48 0.49 0.42 0.34 0.32 0.33 0.33 0.36 0.37 0.38 0.36", "r²SCAN, half a hole": "0.00 0.00 0.00 0.00 0.00 0.00 0.03 0.11 0.23 0.44 0.80 1.14 1.08 0.82 0.80 0.89 0.85 0.78 0.81 0.81 0.74 0.75 0.74 0.66 0.64 0.69 0.71 0.68 0.65 0.61 0.65 0.61 0.49 0.42 0.39 0.39 0.40 0.41 0.43 0.41 0.40", "LAK, whole hole": "0.00 0.00 0.00 0.00 0.00 0.01 0.04 0.09 0.30 0.83 1.14 1.04 0.81 0.64 0.70 0.76 0.69 0.62 0.63 0.65 0.61 0.57 0.55 0.53 0.52 0.53 0.54 0.50 0.49 0.47 0.48 0.48 0.40 0.33 0.32 0.32 0.33 0.35 0.37 0.38 0.35"}, "peaks_in_eV_(and_Mb)": {"r²SCAN, whole hole": "533.4 (1.26), 535.7 (0.76), 537.6 (0.68)", "r²SCAN, half a hole": "533.6 (1.17), 535.6 (0.90), 537.2 (0.82), 540.9 (0.72), 543.1 (0.65)", "LAK, whole hole": "533.0 (1.14), 535.4 (0.76), 537.4 (0.65)"}, "edge_eV": {"r²SCAN, whole hole": 532.13, "r²SCAN, half a hole": 532.08, "LAK, whole hole": 531.94}, "mean_energy_eV": {"r²SCAN, whole hole": 538.61, "r²SCAN, half a hole": 538.93, "LAK, whole hole": 538.54}}, "change_from_the_perfect_film_eV": {"edge": {"r²SCAN, whole hole": 0.25, "r²SCAN, half a hole": 0.18, "LAK, whole hole": 0.19}, "mean energy": {"r²SCAN, whole hole": -0.06, "r²SCAN, half a hole": -0.04, "LAK, whole hole": -0.06}}, "run_times": ["r²SCAN ground state, with core levels and field gradients, in VASP, 2 runs (167 to 168 atoms): 685 to 1,227 s each on 16 vCPUs (AMD EPYC, Intel Xeon).", "r²SCAN single point with a core hole, and its absorption at that density, in VASP, 2 runs (167 to 168 atoms): 2,860 to 3,302 s each on 16 vCPUs (AMD EPYC).", "r²SCAN single point with half a core hole, and its absorption at that density, in VASP, 2 runs (167 to 168 atoms): 2,317 to 3,533 s each on 16 vCPUs (AMD EPYC, Intel Xeon).", "LAK single point with a core hole, and its absorption at that density, in VASP, 2 runs (167 to 168 atoms): 3,030 to 3,668 s each on 16 vCPUs (AMD EPYC, Intel Xeon).", "LAK ground state, with core levels and field gradients, in VASP, 2 runs (167 to 168 atoms): 886 to 982 s each on 16 vCPUs (AMD EPYC, Intel Xeon)."]}